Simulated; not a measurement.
{"formula": "ZnHfF6", "space_group": "R-3", "property": "Bader charges", "method": {"name": "r²SCAN, with Bader's analysis of the density", "program": "our DFT code", "known_error": "In our tests on over 100 crystals, our DFT code's and VASP's mean charges of an element differed by 0.01 e in the median, and by about 0.3 e at most, in perchlorates, where our DFT code's match a calculation with all the electrons."}, "notes": ["A Bader charge is not an oxidation state: in a salt it's usually smaller, and in an alloy it also counts how the atoms share the space.", "Our own script averages the atoms' charges, and gives any maximum of the density on a bond between two like atoms of a non-metal or metalloid to those atoms.", "The values leave out spin–orbit coupling.", "The remaining notes are on the crystal's structure and ground state.", "The gap of a halide in r²SCAN is typically 25 to 35% too narrow, by our tests."], "values": {"mean_charges_e": {"Zn": 1.57, "Hf": 2.94, "F": -0.75}, "mean_basin_volumes_Å3": {"Zn": 8.4, "Hf": 9.8, "F": 15.8}}, "structure": {"cell": {"a": 5.357, "c": 13.991}, "sites": [["Zn", "3a", 0, 0, 0], ["Hf", "3b", 0, 0, 0.5], ["F", "18f", 0.0008, 0.3999, 0.2495]], "relaxed_in": "r²SCAN", "starting_structure": "a calculated one, made by putting other elements into a structure from the Materials Project or the Crystallography Open Database and relaxing it with the learned potential PET-OMat"}, "ground_state": {"method": "r²SCAN", "program": "our DFT code", "energy_above_hull_meV_per_atom": 10, "magnetic_order": "none"}, "notes_on_the_results": {"notes": ["The basins leave out 3% of the cell, where the density is under 0.001 electrons per bohr³."]}, "run_times": {"this_property": ["Our DFT code, r²SCAN single point with Bader charges (8 atoms, 7×7×7 k-mesh): 9 s on 4 vCPUs (AMD EPYC)."]}}